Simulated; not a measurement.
{"formula": "Zr3SnO8", "space_group": "I-42m", "property": "surface energy and band edges", "of": {"face": "(1 1 2)", "terminations": ["2 O, with O at 0.18 Å beneath it as cut", "O, with O at 0.17 Å and 2 O at 0.43 Å beneath it as cut"]}, "method": {"name": "r²SCAN on a slab, with HSE06 for the band edges that are marked so", "program": "dft", "known_error": "In our tests on ten faces, ionisation energies were on average 0.4 eV off in HSE06 and 0.8 in r²SCAN, and up to 1.1 and 1.7 too low (MgO), and seven faces' affinities 0.3 and 0.4 eV off on average, and up to 0.9 and 1.2; the surface energy is untested."}, "notes": ["The band edges are the crystal's own, and leave out the face's states in the gap, which either side may hold.", "The cut breaks 13.0 Zr–O (2.07 to 2.43 Å) and 2.2 Sn–O (1.98 Å) bonds per nm², besides 2.2 Sn–O (2.60 Å) contacts, for the two new faces together.", "The slab's two sides differ, so its energy and stress are their means, and any pair of numbers is in the order of the terminations.", "The slab is bare and stoichiometric. A learned potential (PET-OMat) chose its cut and starting positions, from which r²SCAN relaxed it, with its middle held. A reconstruction may have been missed.", "The values leave out spin–orbit coupling.", "The remaining notes are on the crystal's structure and ground state.", "The gap in r²SCAN is typically 20 to 30% too narrow, by our tests."], "structure": {"cell": {"a": 5.094, "c": 10.541}, "sites": [["Zr", "2a", 0, 0, 0], ["Zr", "4d", 0, 0.5, 0.25], ["Sn", "2b", 0, 0, 0.5], ["O", "8i", 0.2197, 0.2197, 0.1557], ["O", "8i", 0.2358, 0.2358, 0.4041]], "relaxed_in": "r²SCAN", "starting_structure": "a calculated one from the Alexandria database", "slab": {"atoms": 72, "thickness_A": 17.8, "surface_cell": {"a": 6.38, "b": 7.2, "gamma": 90.0}}}, "values": {"mean_surface_energy_J_per_m2": 1.3, "ionisation_energy_eV": [7.31, 7.53], "electron_affinity_eV": [2.85, 3.06], "ionisation_energy_hse06_eV": [8.0, 8.2], "electron_affinity_hse06_eV": [2.5, 2.7], "filled_surface_states_above_valence_top_eV": 0.52, "empty_surface_states_below_conduction_bottom_eV": 1.05, "mean_tensile_surface_stress_averaged_over_directions_N_per_m": 5.3, "outer_atoms_move_out_from_slab_middle_A": [{"O": -0.02}, {"O": -0.1}]}, "ground_state": {"method": "r²SCAN", "program": "dft", "energy_above_hull_meV_per_atom": 54, "magnetic_order": "none"}, "run_times": {"this_property": ["The learned potential PET-OMat, first guess at the structure, which DFT may not use (12 atoms): 8 s on 4 vCPUs (Intel Xeon).", "The learned potential PET-OMat, screening and relaxations of candidate slabs, 3 runs (at most 128 atoms): from 2.4 min (1 face) to 11 min (12 faces) on 16 vCPUs (AMD EPYC), summing to 16 min.", "r²SCAN single point, 8 runs: from 8 s (12 atoms, 80 k-points) to 32 s (48 atoms, 4 k-points, cell with vacuum) on 4 vCPUs (AMD EPYC), summing to 2.4 min.", "r²SCAN single point, 6 runs (cell with vacuum): from 17 s (48 atoms, 12 k-points) to 33 s (60 atoms, 16 k-points) on 16 vCPUs (AMD EPYC), summing to 2.6 min.", "r²SCAN relaxation in a fixed cell, 6 runs (cell with vacuum): from 10 s (24 atoms, 16 k-points, 5 steps) to 48 s (72 atoms, 9 k-points, 9 steps) on 16 vCPUs (AMD EPYC), summing to 3.0 min.", "r²SCAN single point with band energies, 3 runs (cell with vacuum): from 20 s (36 atoms, 16 k-points, bands at 24 k-points) to 75 s (60 atoms, 16 k-points, bands at 29 k-points) on 16 vCPUs (AMD EPYC), summing to 2.5 min.", "r²SCAN single point with band energies (12 atoms, 75 k-points, bands at 1 k-point): 7 s on 4 vCPUs (AMD EPYC).", "HSE06 single point with band energies (12 atoms, 75 k-points, bands at 5 k-points): 21 s on 16 vCPUs (AMD EPYC).", "HSE06 single point, 2 runs (cell with vacuum): 18 s (24 atoms, 9 k-points) and 37 s (48 atoms, 4 k-points) on 16 vCPUs (AMD EPYC).", "Together these used 6.9 vCPU-hours.", "These runs were for 3 cuts of its faces together."]}}